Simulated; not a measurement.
{"formula": "Pd5AuSn4", "space_group": "Immm", "property": "Mössbauer parameters", "of": {"nucleus": "197Au"}, "method": {"name": "r²SCAN", "program": "dft", "known_error": "Those of linear gold(I) were 11 to 38% too small, and those of square-planar gold(III) up to 1.9 mm/s off, most of all where the measured one is near zero."}, "notes": ["Spin–orbit coupling is left out, which can move the gradients at and beside Au and Sn. In our tests it moved some heavy elements' by next to nothing, and Bi's in Bi₂Se₃ by over half."], "structure": {"cell": {"a": 3.613, "b": 8.492, "c": 12.525}, "sites": [["Pd", "2a", 0, 0, 0], ["Pd", "8l", 0, 0.216, 0.1638], ["Au", "2d", 0.5, 0, 0.5], ["Sn", "4h", 0, 0.2562, 0.5], ["Sn", "4j", 0.5, 0, 0.24]], "relaxed_in": "r²SCAN", "starting_structure": "a calculated one from the Alexandria database"}, "values": {"sites": {"Au": {"isomer_shift_mm_per_s": null, "quadrupole_splitting_mm_per_s": -0.67, "Vzz_1e21_V_per_m2": -6.24, "asymmetry": 0.33, "Vzz_axis": "along b"}}}, "ground_state": {"method": "r²SCAN", "program": "dft", "energy_above_hull_meV_per_atom": 90, "magnetic_order": "none"}, "notes_on_the_results": {"notes": ["The parameters are for atoms at rest. Velocities are for the γ ray of 77.3 keV. The splitting has the sign of eQVzz, for the ground level's tabulated quadrupole moment Q of +547 mb (Stone, IAEA, INDC(NDS)-0833, 2021).", "At Au the isomer shift comes out as +2.34 mm/s.", "At Au, a coarser mesh of k-points changes the quadrupole splitting by 0.03 mm/s.", "By Löwdin's projections in the DFT code, Au's d orbitals hold 9.66 electrons, and dxy + dx²−y² − (dxz + dyz)/2 − dz² is +0.06, with z along the axis of Vzz. These counts move charge from anions to cations, so they compare only between sites with like neighbours, and to about 0.03 electron. A positive imbalance makes Vzz more positive, but uneven p orbitals, which aren't counted, often outweigh it.", "The isomer shift is against a source in Pt, from the density at the nucleus by a straight line that is fitted to the measured shifts of 12 sites. It misses those by nearly a fifth of their range, so the shift isn't given as a value."]}, "run_times": {"this_property": ["r²SCAN single point with electric field gradients (10 atoms, 2,160 k-points): 64 s on 16 vCPUs (Intel Xeon).", "r²SCAN single point with electric field gradients on a coarser k-mesh as a check (10 atoms, 1,080 k-points): 2.5 min on 4 vCPUs (Intel Xeon).", "r²SCAN single point (10 atoms, 432 k-points): 72 s on 4 vCPUs (Intel Xeon).", "Together these used 32 vCPU-minutes."]}}